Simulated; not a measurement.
{"formula": "La3Au4Al7", "space_group": "C2/m", "property": "orbital make-up of the electronic states", "method": {"name": "r²SCAN, with Löwdin's projections of the states", "program": "our DFT code", "known_error": "In our tests on 61 crystals, our DFT code and VASP agreed within 0.05 eV on a centre and 1 point on a share nine times in ten, but another choice of orbitals often changes a share by 10 to 60% of itself, and typically moves a centre by 0.1 eV, or by 0.3 for an early metal's d and 0.7 for a metal's p."}, "notes": ["Our DFT code projects the states on free atoms' orbitals, made orthogonal by Löwdin's method, and our own script averages over energy, so counts and shares are approximate.", "A shell's centre is the mean energy of the middle 80% of its filled states, over all its element's atoms, and its marks are the means around their 10% and 90% points. Its count includes its share of the bonds, so a formally empty shell has one too.", "Energies are from the Fermi level, and states are counted down to −12 eV, or −17 for La 5d and Al 3p. A shell may have gaps between its marks, so its centre is a mean and needn't be a level. Weight in a distant band can pull a mark far out, and the centre too.", "Densities of states are of both spins, and are converged to about 5%, except beside narrow peaks and in dips. Those at the Fermi level are averaged over about 0.1 eV, so beside a steep edge they take in its tail.", "The rest of the states lies in shells that aren't named, such as most elements' outer s, or in no orbital, as between the atoms. Most metals' empty p shells aren't projected on, so their neighbours' counts and shares take in part of that weight.", "The d shell of La is wide enough to take in part of the neighbours' states, so its weight in the filled states and at the Fermi level can be too high.", "The f shell of La is empty in the free atom, so its count is mixed in from other states, and its weight in the filled states and at the Fermi level depends much on the projection.", "These states are calculated without spin–orbit coupling, which would split Au 5d."], "values": {"filled_shells": {"La 5d": {"electrons_per_atom": 2.4, "centre_eV": -2.52, "lower_mark_eV": -6.6, "upper_mark_eV": -0.3}, "La 4f": {"electrons_per_atom": 0.2, "centre_eV": -2.04, "lower_mark_eV": -5.7, "upper_mark_eV": -0.3}, "Au 5d": {"electrons_per_atom": 9.5, "centre_eV": -5.5, "lower_mark_eV": -6.4, "upper_mark_eV": -4.3}, "Al 3p": {"electrons_per_atom": 2.2, "centre_eV": -3.07, "lower_mark_eV": -7.1, "upper_mark_eV": -0.5}}, "states_at_the_fermi_level_per_eV_per_atom": 0.38, "mean_states_per_eV_per_atom_in_ranges_from_the_fermi_level": {"−1.5 to 0 eV": 0.51, "−0.3 to 0 eV": 0.4, "0 to 0.3 eV": 0.44, "0 to 1.5 eV": 0.38}, "shares_at_the_fermi_level_percent": {"Al 3p": 38, "La 5d": 37, "Au 5d": 6, "La 4f": 4, "the rest": 15}, "states_at_the_fermi_level_per_eV_per_atom_of_its_element": {"La 5d": 0.66, "La 4f": 0.071, "Au 5d": 0.075, "Al 3p": 0.29}}, "structure": {"cell": {"a": 16.419, "b": 4.428, "c": 9.867, "beta": 126.01}, "sites": [["La", "2a", 0, 0, 0], ["La", "4i", 0.3119, 0, 0.315], ["Au", "4i", 0.1287, 0, 0.8534], ["Au", "4i", 0.3451, 0, 0.7175], ["Al", "2c", 0, 0, 0.5], ["Al", "4i", 0.152, 0, 0.4229], ["Al", "4i", 0.3258, 0, 0.9702], ["Al", "4i", 0.4999, 0, 0.2878]], "relaxed_in": "r²SCAN", "starting_structure": "a calculated one from the Alexandria database"}, "ground_state": {"method": "r²SCAN", "program": "our DFT code", "energy_above_hull_meV_per_atom": 62, "magnetic_order": "none"}, "notes_on_the_results": {"notes": ["Within 1.5 eV of the Fermi level the density of states, per eV and atom and averaged over about 0.1 eV, is highest (0.58) at −0.60 eV. Within 1.5 eV of the Fermi level it is lowest (0.30) at +1.40 eV."]}, "run_times": {"this_property": ["Our DFT code, r²SCAN single point with density of states (14 atoms, 9×9×9 k-mesh, 16×16×16 k-mesh for the density of states): 3.0 min on 16 vCPUs (AMD EPYC)."]}}